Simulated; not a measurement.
{"formula": "La2SnSi2", "space_group": "P4/mbm", "property": "relaxed structure and formation energy", "method": {"name": "r²SCAN", "program": "dft", "known_error": "On alloys and other crystals with few anions or none in our tests, it missed measured formation enthalpies by 0.05 eV per atom and volumes by 1.5% on average. Its competing phases and elements may have used any of our builds. Put on one zero, their energies agreed within 0.13 meV per atom in nine of ten, but about one magnetic run in fifty ended in another state."}, "notes": ["A learned potential took the relaxation's first steps, and DFT finished it. No distortion of lower symmetry was looked for, except any that an order of spins or orbitals brings, so the crystal may be unstable against one.", "The values with spin–orbit coupling rest on a further run, with no atom moved. All the others leave it out.", "The hull is built from a list of measured and predicted phases of these elements, in the same method. Most of those were relaxed by a learned potential and then loosely by DFT, which in a few left the potential's cell as it was.", "The states at the Fermi level are averaged over about 0.1 eV.", "The formation energy is relative to double hcp La, grey Sn and diamond Si.", "r²SCAN puts grey tin, the reference for Sn, about 0.1 eV per atom too far below white tin, the metal (against the real difference in Mehl et al., arXiv:2010.07168). So a metal's formation energy can be about 0.1 eV too high for each Sn atom, as our fit to measured intermetallics also finds, with a wide scatter. That changes its energy above the hull only where elemental Sn is a competing phase."], "structure": {"cell": {"a": 7.554, "c": 4.499}, "sites": [["La", "4g", 0.1816, 0.6816, 0], ["Sn", "2b", 0, 0, 0.5], ["Si", "4h", 0.3893, 0.8893, 0.5]], "relaxed_in": "r²SCAN", "before_relaxation": {"source": "a calculated one, made by putting other elements into a structure from the Materials Project or the Crystallography Open Database and relaxing it with the learned potential PET-OMat", "space_group": "P4/mbm", "cell": {"a": 7.55, "c": 4.496}, "sites": [["La", "4g", 0.1804, 0.6804, 0], ["Sn", "2b", 0, 0, 0.5], ["Si", "4h", 0.3879, 0.8879, 0.5]]}}, "values": {"formation_energy_eV_per_atom": -0.756, "energy_above_hull_meV_per_atom": 41, "cohesive_energy_eV_per_atom": 4.85, "band_gap_eV": 0.0, "states_at_fermi_level_per_eV_per_atom": 0.48, "unenhanced_sommerfeld_coefficient_mJ_per_K2_per_mol_of_atoms": 1.14, "density_g_per_cm3": 5.86, "volume_Å3_per_atom": 25.68, "magnetic_order": "none", "formation_energy_with_spin_orbit_eV_per_atom": -0.757, "band_gap_with_spin_orbit_eV": 0.0, "states_at_fermi_level_with_spin_orbit_per_eV_per_atom": 0.48, "dimensions_of_bonding": 3, "is_polar": false, "nearest_neighbours_Å": {"Si–Si": 2.37, "Sn–Si": 3.06, "La–Si": 3.16}, "neighbours": {"La": "6 Si (2 at 3.16 and 4 at 3.20 Å), 4 Sn at 3.57 Å and 5 La (1 at 3.88 and 4 at 3.92 Å)", "Sn": "4 Si at 3.06 Å and 8 La at 3.57 Å", "Si": "1 Si at 2.37 Å, 2 Sn at 3.06 Å and 6 La (2 at 3.16 and 4 at 3.20 Å)"}, "lowest_mixture_of_other_formulas": [{"formula": "La3Si5", "space_group": "P-62c", "share_of_atoms": 0.64, "formation_energy_eV_per_atom": -0.753, "structure_is_by_analogy": true}, {"formula": "La3Sn4", "space_group": "Cmcm", "share_of_atoms": 0.28, "formation_energy_eV_per_atom": -0.861, "structure_is_from": "the Materials Project"}, {"formula": "LaSn", "space_group": "Cmcm", "share_of_atoms": 0.08, "formation_energy_eV_per_atom": -0.919, "structure_is_from": "the Materials Project"}], "energy_above_that_mixture_meV_per_atom": 41}, "notes_on_the_results": {"notes": ["Another structure of this formula, one from Alexandria in space group Cmmm, lies 32 meV per atom below the crystal. That structure has a formation energy of −0.788 eV per atom and 25.6 Å³ per atom, and is listed with 5 atoms in its primitive cell. On its own mesh of k-points, that structure's gap is zero in r²SCAN.", "The relaxed crystal is itself among the listed phases, one built by analogy with a form of Ce₂SnSi₂.", "No lower state came from starting with parallel spins."]}, "run_times": {"relaxation_and_ground_state": ["The learned potential PET-MAD, first guess at the structure, which DFT may not use (10 atoms): 14 s on 4 vCPUs (AMD EPYC).", "r²SCAN single point, 5 runs (10 atoms): from 7 s (128 k-points, light settings) to 17 s (128 k-points, spin-polarised, light settings) on 4 vCPUs (AMD EPYC), summing to 65 s.", "r²SCAN relaxation, 2 runs (10 atoms, 4 steps): 10 s (160 k-points) and 16 s (350 k-points) on 16 vCPUs.", "r²SCAN single point with band energies (10 atoms, 180 k-points, bands at 109 k-points): 11 s on 16 vCPUs (AMD EPYC).", "r²SCAN single point with density of states (10 atoms, 108 k-points, 864-point k-mesh for the density of states): 11 s on 16 vCPUs (AMD EPYC).", "r²SCAN+SOC single point with density of states (10 atoms, 108 k-points, 864-point k-mesh for the density of states): 31 s on 16 vCPUs (AMD EPYC).", "Together these used 26 vCPU-minutes."]}}